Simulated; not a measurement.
{"formula": "SrCo2Ge2", "space_group": "I4/mmm", "property": "relaxed structure and formation energy", "method": {"name": "r²SCAN", "program": "dft", "known_error": "On magnetic metals in our tests, it missed measured formation enthalpies by 0.08 eV per atom and volumes by 2% on average."}, "notes": ["A learned potential took the relaxation's first steps, and DFT finished it. No distortion of lower symmetry was looked for, except any that an order of spins or orbitals brings, so the crystal may be unstable against one.", "The hull is built from a list of measured and predicted phases of these elements, in the same method. Most of those were relaxed by a learned potential and then loosely by DFT, which in a few left the potential's cell as it was.", "In our tests the cohesive energies of 22 transition metals missed by 0.4 eV per atom on average, and a compound carries its elements' errors in proportion.", "The states at the Fermi level are averaged over about 0.1 eV.", "Our list of phases has no other structure of this formula, so none was compared.", "r²SCAN puts the magnetic metals Cr, Fe and Co too low in energy beside many of their compounds, so one that has been made can seem unstable, most of all where that element is among its competing phases. In our tests, the formation energies of CoSb, Co₂P, Zr₂Co, HfCo₂, FeGe, FeSi and Cr₃Si lay about 0.1 to 0.2 eV per atom above measured ones, but those of Pt's alloys with Cr or Fe (CrPt₃, FePt, FePt₃ and Fe₃Pt) lay about as far below.", "r²SCAN can give a metal moments that are too large, or that the real one lacks, and can choose the wrong order."], "caution": "Some of these results are doubtful; see the notes after them.", "values": {"formation_energy_eV_per_atom": -0.362, "energy_above_hull_meV_per_atom": 0, "cohesive_energy_eV_per_atom": 4.16, "band_gap_eV": 0.0, "states_at_fermi_level_per_eV_per_atom": 0.29, "unenhanced_sommerfeld_coefficient_mJ_per_K2_per_mol_of_atoms": 0.68, "density_g_per_cm3": 6.5, "volume_Å3_per_atom": 17.92, "magnetic_order": "antiferromagnetic", "kind_of_order_is_decided_in_this_method": true, "net_moment_μB_per_formula_unit": 0.0, "dimensions_of_bonding": 3, "is_polar": false, "nearest_neighbours_Å": {"Co–Ge": 2.36, "Sr–Ge": 3.26}, "neighbours": {"Sr": "8 Ge at 3.26 Å and 8 Co at 3.37 Å [2 more Ge at 3.85 Å]", "Co": "4 Ge at 2.36 Å, 4 Co at 2.90 Å and 4 Sr at 3.37 Å", "Ge": "4 Co at 2.36 Å, 1 Ge at 2.99 Å and 4 Sr at 3.26 Å [1 more Sr at 3.85 Å]"}, "lowest_mixture_of_other_formulas": [{"formula": "SrGe2", "space_group": "P-3m1", "share_of_atoms": 0.6, "formation_energy_eV_per_atom": -0.572, "structure_is_from": "the Materials Project"}, {"formula": "Co", "share_of_atoms": 0.4}], "energy_above_that_mixture_meV_per_atom": -19}, "structure": {"cell": {"a": 4.094, "c": 10.689}, "sites": [["Sr", "2a", 0, 0, 0], ["Co", "4d", 0, 0.5, 0.25], ["Ge", "4e", 0, 0, 0.3599]], "relaxed_in": "r²SCAN", "before_relaxation": {"source": "a calculated one from the Materials Project", "space_group": "I4/mmm", "cell": {"a": 3.989, "c": 10.966}, "sites": [["Sr", "2a", 0, 0, 0], ["Co", "4d", 0, 0.5, 0.25], ["Ge", "4e", 0, 0, 0.3568]]}}, "measured": ["Measurements find no magnetic order (quoted by Guo et al., arXiv:1212.0604, 2012)."], "notes_on_the_results": {"notes": ["The formation energy is relative to fcc Sr (ferromagnetic in r²SCAN, unlike the real metal; the moments lower it by about 8 meV per atom), ferromagnetic fcc Co (lower in r²SCAN than its usual form) and diamond Ge.", "The relaxed crystal is itself among the listed phases, one from the Materials Project, and the Materials Project or the COD lists a sample in its space group.", "In its magnetic order, a distortion strains the crystal by up to 0.3%, which is averaged out in the structure that is given.", "Its electrons could fill whole bands, but these overlap the next by at least 0.92 eV."]}, "run_times": {"relaxation_and_ground_state": ["r²SCAN single point, 23 runs: from 3 s (5 atoms, 392 k-points, light settings) to 3.0 min (10 atoms, 196 k-points, spin-polarised, light settings) on 4 vCPUs, summing to 17 min.", "r²SCAN single point, 4 runs (spin-polarised): from 29 s (10 atoms, 288 k-points, light settings) to 1.9 min (20 atoms, 288 k-points) on 16 vCPUs, summing to 3.9 min.", "r²SCAN relaxation (5 atoms, 512 k-points, 6 steps): 26 s on 4 vCPUs (AMD EPYC).", "r²SCAN relaxation, 2 runs (spin-polarised): 2.4 min (20 atoms, 128 k-points, 5 steps) and 3.0 min (10 atoms, 240 k-points, 6 steps) on 16 vCPUs (AMD EPYC).", "r²SCAN single point with band energies (10 atoms, 600 k-points, bands at 207 k-points, spin-polarised): 92 s on 16 vCPUs (Intel Xeon).", "Together these used 4.0 vCPU-hours."]}}